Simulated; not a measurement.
{"formula": "C15H12F2N4O", "space_group": "P-1", "property": "relaxed structure and formation energy", "method": {"name": "r²SCAN+rVV10", "program": "dft", "known_error": "On molecular and organic crystals with hydrogen in our tests, none with a Hubbard U, it put 14 formation energies 0.1 eV per atom below their measured enthalpies, and made volumes 5% too small, on average. Its competing phases and elements may have used any of our builds. Put on one zero, their energies agreed within 0.13 meV per atom in nine of ten, but about one magnetic run in fifty ended in another state."}, "notes": ["The hull is built from a list of measured and predicted phases of these elements, in the same method. Most of those were relaxed by a learned potential and then loosely by DFT, which in a few left the potential's cell as it was.", "The formation energy leaves out zero-point energy, which matters with so much hydrogen, and in our tests those of compounds rich in N–H bonds lay 0.06 to 0.19 eV per atom below their measured enthalpies.", "The cohesive energy is relative to free atoms, and not to free molecules.", "An organic compound can lie far above the hull and still keep, since its bonds change only over high barriers.", "The groups are judged by their atoms' distances, and leave out bonds to metals.", "A label such as C1 counts that element's sites, in the structure's order.", "The formation energy is relative to graphite, H₂ molecules, O₂ molecules, N₂ molecules and F₂ molecules.", "Our list of phases has no other structure of this formula, so none was compared.", "In a crystal of molecules, the gap in r²SCAN+rVV10 was typically 35 to 45% narrower than by G₀W₀ in our tests."], "structure": {"cell": {"a": 5.966, "b": 7.512, "c": 14.754, "alpha": 90.32, "beta": 79.39, "gamma": 88.13}, "sites": [["C", "2i", 0.0007, 0.4158, 0.3408], ["C", "2i", 0.053, 0.4289, 0.7974], ["C", "2i", 0.0843, 0.4706, 0.2506], ["C", "2i", 0.152, 0.3108, 0.3875], ["C", "2i", 0.2031, 0.0725, 0.5862], ["C", "2i", 0.2227, 0.5347, 0.617], ["C", "2i", 0.2395, 0.0955, 0.1007], ["C", "2i", 0.2746, 0.3781, 0.7561], ["C", "2i", 0.2896, 0.9803, 0.2536], ["C", "2i", 0.3236, 0.1951, 0.0249], ["C", "2i", 0.3514, 0.4313, 0.6663], ["C", "2i", 0.3329, 0.7522, 0.9204], ["C", "2i", 0.3747, 0.0714, 0.1682], ["C", "2i", 0.4095, 0.8544, 0.8433], ["C", "2i", 0.466, 0.7266, 0.9876], ["H", "2i", -0.0119, 0.3872, 0.8671], ["H", "2i", 0.1264, 0.8273, 0.3969], ["H", "2i", 0.0745, 0.0358, 0.1076], ["H", "2i", 0.168, 0.6923, 0.9284], ["H", "2i", 0.258, 0.4327, 0.2185], ["H", "2i", 0.2904, 0.5733, 0.547], ["H", "2i", 0.3264, 0.2863, 0.3501], ["H", "2i", 0.3058, 0.8744, 0.7906], ["H", "2i", 0.3831, 0.2973, 0.792], ["H", "2i", 0.4043, 0.1132, 0.4602], ["H", "2i", 0.4138, 0.9362, 0.2954], ["H", "2i", 0.4092, 0.6498, 0.049], ["O", "2i", 0.3491, 0.979, 0.6147], ["N", "2i", 0.0109, 0.8921, 0.3649], ["N", "2i", 0.0736, 0.9704, 0.2823], ["N", "2i", 0.0878, 0.2473, 0.4684], ["N", "2i", 0.2497, 0.1493, 0.5015], ["F", "2i", 0.1955, 0.2172, 0.9586], ["F", "2i", 0.4355, 0.6242, 0.3761]], "relaxed_in": "r²SCAN+rVV10", "before_relaxation": {"source": "a measured one from the Crystallography Open Database", "space_group": "P-1", "cell": {"a": 6.094, "b": 7.805, "c": 15.157, "alpha": 86.71, "beta": 79.1, "gamma": 87.01}, "sites": [["C", "2i", 0.0022, 0.4207, 0.3416], ["C", "2i", 0.0589, 0.4206, 0.7929], ["C", "2i", 0.0789, 0.478, 0.253], ["C", "2i", 0.1534, 0.3133, 0.388], ["C", "2i", 0.2057, 0.069, 0.5841], ["C", "2i", 0.2137, 0.5318, 0.6162], ["C", "2i", 0.2405, 0.0993, 0.1066], ["C", "2i", 0.2718, 0.373, 0.752], ["C", "2i", 0.2791, 0.9868, 0.2599], ["C", "2i", 0.3262, 0.1936, 0.0307], ["C", "2i", 0.3424, 0.4288, 0.6643], ["C", "2i", 0.3446, 0.758, 0.9162], ["C", "2i", 0.3681, 0.0757, 0.174], ["C", "2i", 0.4231, 0.8544, 0.8386], ["C", "2i", 0.4701, 0.733, 0.9821], ["H", "2i", 0.0055, 0.3834, 0.8536], ["H", "2i", 0.09, 0.851, 0.395], ["H", "2i", 0.0981, 0.0509, 0.1134], ["H", "2i", 0.2026, 0.7086, 0.9239], ["H", "2i", 0.2267, 0.4471, 0.224], ["H", "2i", 0.2703, 0.5697, 0.5559], ["H", "2i", 0.303, 0.288, 0.353], ["H", "2i", 0.3337, 0.8729, 0.7936], ["H", "2i", 0.3674, 0.3035, 0.7834], ["H", "2i", 0.378, 0.121, 0.467], ["H", "2i", 0.383, 0.949, 0.296], ["H", "2i", 0.4172, 0.6662, 0.0356], ["O", "2i", 0.3475, 0.9766, 0.6133], ["N", "2i", 0.003, 0.8987, 0.3699], ["N", "2i", 0.0697, 0.9796, 0.2868], ["N", "2i", 0.0912, 0.2487, 0.4673], ["N", "2i", 0.2526, 0.1492, 0.5011], ["F", "2i", 0.2039, 0.2149, 0.9647], ["F", "2i", 0.448, 0.6221, 0.3782]]}}, "values": {"formation_energy_eV_per_atom": -0.149, "energy_above_hull_meV_per_atom": 326, "cohesive_energy_eV_per_atom": 5.07, "band_gap_eV": 2.72, "gap_is_direct": false, "least_direct_gap_eV": 2.75, "density_g_per_cm3": 1.55, "volume_Å3_per_atom": 9.55, "magnetic_order": "none", "covalent_groups_of_non_metals_per_formula_unit": {"C15H12F2N4O": 1}, "dimensions_of_bonding": 0, "is_polar": false, "nearest_neighbours_Å": {"H–N": 1.02, "C–H": 1.08, "C–O": 1.24, "C–N": 1.28, "C–F": 1.35, "C–C": 1.38}, "neighbours": {"C1 and C13": "3 C at 1.40 to 1.45 Å", "C2, C3, C6, C7, C8, C12, C14 and C15": "1 H at 1.08 to 1.09 Å and 2 C at 1.38 to 1.40 Å (C–C–C 118 to 121°)", "C4 and C9": "1 H at 1.09 Å, 1 N at 1.28 Å and 1 C at 1.45 Å (N–C–C 120 to 123°)", "C5": "1 O at 1.24 Å and 2 N at 1.36 Å", "C10 and C11": "1 F at 1.35 to 1.36 Å and 2 C at 1.38 to 1.39 Å", "H1, H3, H4, H5, H6, H7, H8, H9, H11 and H12": "1 C at 1.08 to 1.09 Å", "H2": "1 N at 1.02 Å, facing 1 F at 2.33 Å (N–H···F 144°)", "H10": "1 N at 1.03 Å, facing 1 O at 1.79 Å (N–H···O 171°)", "O": "1 C at 1.24 Å", "N1 and N4": "1 H at 1.02 to 1.03 Å, 1 N at 1.35 to 1.36 Å and 1 C at 1.36 Å (N–N–C 119 to 121°)", "N2 and N3": "1 C at 1.28 Å and 1 N at 1.35 to 1.36 Å (C–N–N 115 to 116°)", "F1 and F2": "1 C at 1.35 to 1.36 Å"}, "lowest_mixture_of_other_formulas": [{"formula": "C", "share_of_atoms": 0.412}, {"formula": "NH4F", "space_group": "P-43m", "share_of_atoms": 0.353, "formation_energy_eV_per_atom": -0.962, "structure_is_from": "our own calculations"}, {"formula": "NH4CH2O2N", "space_group": "Ibam", "share_of_atoms": 0.162, "formation_energy_eV_per_atom": -0.731, "structure_is_from": "the Materials Project"}, {"formula": "C3H6N6", "space_group": "P2_1/c", "share_of_atoms": 0.073, "formation_energy_eV_per_atom": -0.23}], "energy_above_that_mixture_meV_per_atom": 326}, "measured": ["Measured at 296 K: a = 6.094 Å, b = 7.805 Å, c = 15.157 Å, α = 86.71°, β = 79.10° and γ = 87.01° (Meyers et al., Acta Crystallographica C, 1995; COD 2003327). The relaxed volume is 8.0% smaller. In the measured cell, the relaxed fractional coordinates put every atom but H within 0.12 Å of its measured place, and every H within 0.29 Å. A measured place of H is often rough, above all where it was found with X-rays, which hardly see H and put it too near the atom that it is bonded to."], "notes_on_the_results": {"notes": ["DFT reaches this structure both by itself and after a learned potential has taken the relaxation's first steps. No distortion of lower symmetry was looked for, except any that an order of spins or orbitals brings, so the crystal may be unstable against one.", "Its volume ends 8% smaller than in the measured structure from which it began. The calculation leaves out thermal and zero-point expansion.", "The strongest bonds, judged by their lengths, form separate C₁₅H₁₂ON₄F₂ groups, and the shortest contact between those is H–O at 1.79 Å. Between atoms other than H it is O–N at 2.81 Å.", "The NH₄F in the mixture lies 11 meV per atom below a measured form, which is in space group P6_3mc (COD 2107259).", "No moments survive from a start with parallel spins.", "The band gap is indirect, from the zone-boundary point k = (0, 0.5, 0) to the zone-boundary point k = (0, 0, 0.5). The least direct gap lies at a point near k = (0.02, −0.19, 0.09). Here k is in the reciprocal axes of the conventional cell."]}, "run_times": {"relaxation_and_ground_state": ["The learned potential PET-MAD, first guess at the structure, which DFT may not use (68 atoms): 49 s on 4 vCPUs (AMD EPYC).", "r²SCAN+rVV10 single point, 2 runs (68 atoms, 16 k-points, spin-polarised): 20 to 22 s each on 16 vCPUs (AMD EPYC).", "r²SCAN+rVV10 relaxation, 5 runs (68 atoms): from 23 s (12 k-points, 9 steps) to 62 s (60 k-points, 2 steps) on 16 vCPUs, summing to 3.2 min.", "r²SCAN+rVV10 single point with band energies, 3 runs (68 atoms, 16 k-points): from 9 s (bands at 15 k-points) to 43 s (bands at 30 k-points) on 16 vCPUs, summing to 87 s.", "Together these used 88 vCPU-minutes."]}}